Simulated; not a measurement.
{"formula": "KNaIrF6", "space_group": "P312", "property": "refractive index and optical absorption", "method": {"name": "r²SCAN by independent particles, moved to HSE06's gap, without excitons, local fields, phonons or spin–orbit coupling", "program": "dft", "known_error": "We have no test on magnets, and in our tests on 54 other crystals with direct gaps over 1.2 eV, it missed the refractive index measured below the gap by 3% on average."}, "notes": ["Spin–orbit coupling, which is left out, may change the gap and this spectrum.", "The onsets share the error of HSE06's gap. In our one test on a magnet of a 4d or 5d metal HSE06's gap was about 2 eV wider than the measured one, and in 44 magnetic insulators of 3d metals it missed by 0.7 eV on average.", "The remaining notes are on the crystal's structure and ground state.", "The magnetic orders were compared without spin–orbit coupling, which is strong on Ir, and can change which is lowest.", "r²SCAN can choose the wrong magnetic order, or give one to a crystal that really has none."], "caution": "Some of these results are doubtful; see the notes after them.", "values": {"refractive_index_at_long_wavelengths": 1.48, "electronic_permittivity": 2.18, "refractive_index_at_589_nm": 1.51, "refractive_index_at_589_nm_by_polarisation": {"across c": 1.52, "along c": 1.47}, "birefringence_at_long_wavelengths": 0.023, "birefringence_at_589_nm": 0.047, "abbe_number": null, "onset_of_direct_absorption_at_1_per_μm_eV": 2.25, "onset_above_band_gap_eV": 0.11, "onset_of_direct_absorption_at_10_per_μm_eV": 5.87, "direct_absorption_at_589_nm_per_μm": 0, "efficiency_of_an_ideal_solar_cell_0.5_μm_thick_by_direct_absorption_percent": 3.5}, "structure": {"cell": {"a": 5.664, "c": 5.499}, "sites": [["K", "1a", 0, 0, 0], ["Na", "1d", "1/3", "2/3", 0.5], ["Ir", "1f", "2/3", "1/3", 0.5], ["F", "6l", 0.3858, 0.046, 0.6995]], "relaxed_in": "r²SCAN", "starting_structure": "a calculated one from the Alexandria database"}, "ground_state": {"method": "r²SCAN", "program": "dft", "energy_above_hull_meV_per_atom": 22, "magnetic_order": "ferromagnetic", "kind_of_order_is_decided_in_this_method": false}, "notes_on_the_results": {"notes": ["Every transition is moved up by 1.62 eV, which makes the least direct gap 2.19 eV, as in HSE06. The band gap in HSE06 is 2.14 eV, and without phonons nothing is absorbed between the two.", "The transition across r²SCAN's least direct gap, at Γ, is forbidden or nearly so: its Kane energy 2|p|²/m is under 0.01 eV. No transition at that point up to 3.0 eV higher has a mean Kane energy of 1 eV.", "Some polarisation reaches 1 per μm at 2.23 eV, but from 2.39 to 5.28 eV none does, and only at 5.30 eV do they all. By axis, it is first reached at 2.23 eV across c and 5.30 eV along c. In between, the strongest absorption falls back to 0.00 per μm, at 2.54 eV.", "Up to 9 eV, the mean ε₂, smoothed by 0.1 eV, has peaks of 2.5 at 6.0 eV and 0.19 at 7.2 eV.", "The mean index doesn't rise from 656 nm to 486, where it is 1.49 and 1.48, so it has no Abbe number.", "Sunlight (AM1.5G) offers 11.7 mA/cm² above the band gap of 2.14 eV, of which a film 500 nm thick on a mirror, with no reflection at its front, absorbs 2.1 by direct transitions. With only the radiative loss of a perfect absorber with that gap, a film's efficiency would be 3.5%. That is as uncertain as the absorption near the edge.", "The shift exceeds the gap that it corrects, so the strength of the absorption near the edge is uncertain. Where that absorption is strong, the index is uncertain too, even at long wavelengths. In a magnet one shift for all transitions is crude, and those within an ion's own shell, which colour many such crystals, are missing. If p, d or f levels of Ir form a band edge, spin–orbit coupling mixes them, which can brighten a weak or forbidden transition, though not one that parity forbids, and can shrink the spread between polarisations.", "A weaker band lies below the main absorption, and the onset at 1 per μm may be either's.", "The remaining notes are on the crystal's structure and ground state.", "The magnetic order is undecided, since the lowest states are too close to rank with confidence.", "The gap depends on the order: in r²SCAN and on the same k-points, another state, with opposed spins and no net moment, has a gap that is 0.09 eV wider.", "Without a U, the gap in r²SCAN of a compound with moments on an open d shell can be several times too narrow.", "Spin–orbit coupling takes the ground state's largest spin moment from 0.53 to 0.31 μB."]}, "run_times": {"this_property": ["HSE06 single point (9 atoms, 4×4×4 k-mesh, spin-polarised): 37 s on 16 vCPUs (Intel Xeon).", "r²SCAN single point with independent-particle optics (9 atoms, 384 k-points, 76 bands, k·p interpolation between the k-points, spin-polarised): 1.9 min on 4 vCPUs (Intel Xeon).", "r²SCAN single point with independent-particle optics (9 atoms, 384 k-points, 1 k-point for the optics, 18 empty bands, spin-polarised): 91 s on 4 vCPUs (Intel Xeon).", "Together these used 24 vCPU-minutes."]}}